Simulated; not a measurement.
{"formula": "Sc3CoC4", "space_group": "Immm", "property": "phonon-limited electrical resistivity", "method": {"name": "An attempt at harmonic phonons and their coupling to the electrons by linear response in r²SCAN, without spin–orbit coupling, and then at the Boltzmann equation, whose result our own script scales to the converged plasma energy", "program": "dft", "known_error": "In our tests it gave 0.35 to 1.6 times the measured resistivities of 37 compounds, and typically 0.85 times."}, "caution": "Some of these results are doubtful; see the notes after them.", "structure": {"cell": {"a": 3.429, "b": 4.324, "c": 11.922}, "sites": [["Sc", "2a", 0, 0, 0], ["Sc", "4j", 0.5, 0, 0.3118], ["Co", "2c", 0.5, 0.5, 0], ["C", "8l", 0, 0.3324, 0.3764]], "relaxed_in": "r²SCAN", "starting_structure": "a measured one from the Crystallography Open Database"}, "values": {"resistivity_300K_microohm_cm": null}, "ground_state": {"method": "r²SCAN", "program": "dft", "energy_above_hull_meV_per_atom": 0, "magnetic_order": "antiferromagnetic"}, "notes_on_the_results": {"notes": ["No value is given. The ground state has moments, which a run in PBEsol didn't keep, and this calculation is of the crystal without them.", "The run's numbers follow all the same. They may be far off.", "The DFT code relaxed the crystal again in r²SCAN, where its volume is 0.2% smaller. Linear response gave its harmonic phonons and their coupling to the electrons, on a mesh that stands for a supercell 12 Å wide. The electrons' smearing of 0.4 eV, with which the phonons were calculated, can hide a weak charge-density wave. For the sums over the Fermi surface, the phonons and their coupling were interpolated onto a much denser mesh.", "By the Boltzmann equation, phonons give a perfect crystal 41.2 μΩ cm at 300 K, as the inverse of its mean conductivity. It is 36.6 along a, 24.8 along b and 190 along c.", "Carriers, in r²SCAN: a plasma energy of 3.18 eV, 0.35 states per eV per atom at the Fermi level, and a root mean square speed of 0.35 × 10⁶ m/s. The plasma energy is a root mean square over directions. It is 3.45 along a, 4.09 along b and 1.32 along c.", "Scattering: λ = 0.39, and λ_tr = 0.45 with each collision counted by how much it turns the current. Half of λ_tr comes from phonons under 30.2 meV. The lifetime, by Drude's formula, is 11.7 fs.", "In μΩ cm, the resistivity is 1207 λ_tr over the square of the plasma energy in eV, times 0.80 for how fully 300 K excites the phonons, and times 0.96 for the rest: the current favours the states that scatter least, and the bands change within kT of the Fermi level. With only the temperature and the phonons' excitation changed, as in Ziman's formula, it rises by 0.453% per K at 300 K, and falls to 3.2 μΩ cm at 77 K, where that formula errs high. Half of the resistivity at 77 K comes from phonons under 19.9 meV.", "The mean free path, weighted by the current, is 5.52 nm. A square wire 8 nm wide along b, the best of three directions at right angles, would have 32.7 μΩ cm, if its walls scatter every electron diffusely. Wires in other directions may differ: in our two tests on cubic metals, they gave up to 7% more in NiAl, and about twice as much in ReO₃.", "By Drude's formula, the resistivity is scaled from the plasma energy on the Fermi surface's mesh to the converged one. The mean free path isn't scaled, and its change with the mesh isn't given. With an eighth of the points on the mesh for the Fermi surface, the resistivity comes out within 1%, and changes by up to 4% along single directions, and the wire's differs by 7%. The full mesh's density of states is within 3% of the converged one. The phonons' own mesh wasn't refined. The phonons were calculated directly at none of the wavevectors that would double the primitive cell, so an instability there could be missed.", "The remaining notes are on the crystal's structure and ground state.", "DFT often gives a metal weak moments that the real one lacks, so this one's may not be real."]}, "run_times": {"this_property": ["r²SCAN single point, 2 runs (8 atoms): 5 s (128 k-points) and 11 s (1,125 k-points) on 4 vCPUs (AMD EPYC).", "r²SCAN relaxation (8 atoms, 480 k-points, 5 steps): 10 s on 16 vCPUs (AMD EPYC).", "r²SCAN DFPT electron–phonon coupling with its ground state, Boltzmann resistivity and Eliashberg equations (8 atoms, 405 k-points, 15-point q-mesh, 7,680-point fine k- and q-mesh): 19 min on 60 vCPUs (AMD EPYC).", "Together these used 19 vCPU-hours."]}}